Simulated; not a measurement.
{"formula": "La2ZnIrO6", "space_group": "R-3", "property": "orbital make-up of the electronic states", "method": {"name": "r²SCAN, with Löwdin's projections of the states", "program": "our DFT code", "known_error": "In our tests on 61 crystals, our DFT code and VASP agreed within 0.05 eV on a centre and 1 point on a share nine times in ten, but another choice of orbitals often changes a share by 10 to 60% of itself, and typically moves a centre by 0.1 eV, or by 0.3 for an early metal's d and 0.7 for a metal's p."}, "notes": ["Our DFT code projects the states on free atoms' orbitals, made orthogonal by Löwdin's method, and our own script averages over energy, so counts and shares are approximate.", "A shell's centre is the mean energy of the middle 80% of its filled states, over all its element's atoms, and its marks are the means around their 10% and 90% points. Its count includes its share of the bonds, so a formally empty shell has one too.", "What a shell has below the lowest energy that is counted, as in the 2s bands of N, O and F, is left out, so its count can be short.", "In our tests against measurement (in arXiv:1505.05245 and arXiv:2007.11150), r²SCAN put the d states of Zn and Cd 1.6 to 3.2 eV too high.", "Energies are from the valence-band top, and states are counted down to −12 eV, or −17 for Zn 3d. A shell may have gaps between its marks, so its centre is a mean and needn't be a level. Weight in a distant band can pull a mark far out, and the centre too.", "The shares of the highest filled and the lowest empty state are means over any states that are degenerate with them. Those within 0.3 eV can differ, since a flatter band nearby can outweigh that state.", "The rest of the states lies in shells that aren't named, such as most elements' outer s, or in no orbital, as between the atoms. Most metals' empty p shells aren't projected on, so their neighbours' counts and shares take in part of that weight.", "The d shell of La is wide enough to take in part of the neighbours' states, so its weight in the filled states can be too high.", "The f shell of La is empty in the free atom, so its count is mixed in from other states, and its weight in the filled states depends much on the projection.", "These states are calculated without spin–orbit coupling, which would split Ir 5d.", "The remaining notes are on the crystal's structure and ground state.", "The magnetic orders were compared without spin–orbit coupling, which is strong on Ir, and can change which is lowest.", "r²SCAN can choose the wrong magnetic order, or give one to a crystal that really has none."], "caution": "The crystal's structure or ground state is in some doubt; see the notes after the results.", "values": {"filled_shells": {"La 5d": {"electrons_per_atom": 1.2, "centre_eV": -4.26, "lower_mark_eV": -6.6, "upper_mark_eV": -1.6}, "La 4f": {"electrons_per_atom": 0.2, "centre_eV": -3.23, "lower_mark_eV": -5.8, "upper_mark_eV": -0.9}, "Zn 3d": {"electrons_per_atom": 9.9, "centre_eV": -5.83, "lower_mark_eV": -7.0, "upper_mark_eV": -3.4}, "Ir 5d": {"electrons_per_atom": 6.7, "centre_eV": -3.51, "lower_mark_eV": -6.9, "upper_mark_eV": -0.3}, "O 2p": {"electrons_per_atom": 4.9, "centre_eV": -3.91, "lower_mark_eV": -6.7, "upper_mark_eV": -1.8}}, "shares_within_0.3_eV_of_the_valence_band_top_percent": {"Ir 5d": 55, "O 2p": 37, "La 5d": 3, "La 4f": 1, "Zn 3d": 1, "the rest": 2}, "shares_within_0.3_eV_of_the_conduction_band_bottom_percent": {"Ir 5d": 60, "O 2p": 32, "La 5d": 4, "La 4f": 1, "Zn 3d": 1, "the rest": 2}, "shares_of_the_highest_filled_state_percent": {"Ir 5d": 55, "O 2p": 38, "La 4f": 2, "La 5d": 2, "Zn 3d": 1, "the rest": 3}, "shares_of_the_lowest_empty_state_percent": {"Ir 5d": 62, "O 2p": 30, "La 5d": 5, "La 4f": 1, "the rest": 2}, "other_spins_edge_below_the_valence_band_top_eV": 0.13, "other_spins_edge_above_the_conduction_band_bottom_eV": 2.21, "top_and_bottom_have_opposite_spins": false}, "structure": {"cell": {"a": 5.717, "c": 13.228}, "sites": [["La", "6c", 0, 0, 0.2511], ["Zn", "3a", 0, 0, 0], ["Ir", "3b", 0, 0, 0.5], ["O", "18f", 0.0047, 0.4197, 0.2487]], "relaxed_in": "r²SCAN", "starting_structure": "a calculated one from the Alexandria database"}, "ground_state": {"method": "r²SCAN", "program": "our DFT code", "energy_above_hull_meV_per_atom": 25, "magnetic_order": "ferromagnetic", "kind_of_order_is_decided_in_this_method": false}, "notes_on_the_results": {"notes": ["The remaining notes are on the crystal's structure and ground state.", "Another structure of this formula, one from the Materials Project in space group P2_1/c, lies 13 meV per atom below the crystal.", "The magnetic order is undecided, since the lowest states are too close to rank with confidence.", "A distortion to a lower symmetry strains the crystal by up to 0.9% and shifts atoms by up to 0.04 Å, which is averaged out in the structure that is given.", "Without a U, the gap in r²SCAN of a compound with moments on an open d shell can be several times too narrow."]}, "run_times": {"this_property": ["Our DFT code, r²SCAN single point with density of states (10 atoms, 8×8×8 k-mesh, 12×12×12 k-mesh for the density of states, spin-polarised): 1.8 min on 16 vCPUs (AMD EPYC)."]}}